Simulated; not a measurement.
{"formula": "CoIr2", "space_group": "Pnma", "property": "Mössbauer parameters", "of": {"nucleus": "193Ir"}, "method": {"name": "r²SCAN", "program": "dft", "known_error": "These runs use the DFT code's usual PAW data, as the ground state did."}, "notes": ["The hyperfine field rests on the calculated magnetic order, leaves out its orbital and dipolar parts, which can be as large, and isn't given as a value. It has hardly been tested at this nucleus, and may be several times off.", "Spin–orbit coupling is left out, which can move the gradients at and beside Ir. In our tests it moved some heavy elements' by next to nothing, and Bi's in Bi₂Se₃ by over half.", "The gradients are those of the magnetic state, whose order, uneven filling of the orbitals or slight distortion can give a site a gradient or an asymmetry that the structure's symmetry forbids.", "A range runs over a site's atoms, which the magnetic state makes differ.", "The remaining notes are on the crystal's structure and ground state.", "r²SCAN puts the magnetic metals Cr, Fe and Co too low in energy beside many of their compounds, so one that has been made can seem unstable, most of all where that element is among its competing phases.", "r²SCAN can give a metal moments that are too large, or that the real one lacks, and can choose the wrong order."], "caution": "The crystal's structure or ground state is in some doubt; see the notes after the results.", "values": {"sites": {"Ir1": {"isomer_shift_mm_per_s": 0.57, "quadrupole_splitting_mm_per_s": -1.38, "Vzz_1e21_V_per_m2": {"from": -8.9, "to": -8.57}, "asymmetry": {"from": 0.27, "to": 0.5}, "Vzz_axis": "at 62° to its shortest bond (to Ir)", "contact_hyperfine_field_T": null}, "Ir2": {"isomer_shift_mm_per_s": 0.51, "quadrupole_splitting_mm_per_s": {"from": 1.09, "to": 1.41}, "Vzz_1e21_V_per_m2": {"from": 6.75, "to": 8.58}, "asymmetry": {"from": 0.54, "to": 0.64}, "contact_hyperfine_field_T": null}}, "mean_isomer_shift_mm_per_s": 0.54}, "structure": {"cell": {"a": 5.308, "b": 3.771, "c": 7.939}, "sites": [["Co", "4c", 0.1257, 0.25, 0.0856], ["Ir", "4c", 0.1197, 0.25, 0.7507], ["Ir", "4c", 0.1341, 0.25, 0.4193]], "relaxed_in": "r²SCAN", "starting_structure": "a calculated one from the Alexandria database"}, "ground_state": {"method": "r²SCAN", "program": "dft", "energy_above_hull_meV_per_atom": 53, "magnetic_order": "antiferromagnetic"}, "notes_on_the_results": {"notes": ["The parameters are for atoms at rest. Velocities are for the γ ray of 73 keV. The splitting has the sign of eQVzz, for the ground level's tabulated quadrupole moment Q of +751 mb (Stone, IAEA, INDC(NDS)-0833, 2021). A site's number counts its element's sites in the structure's order.", "At Ir1 the calculation gives a contact hyperfine field of size 10.3 to 17.6 T.", "At Ir2 the calculation gives a contact hyperfine field of size 15.2 to 25.8 T.", "By Löwdin's projections in the DFT code, Ir1's d orbitals hold 7.92 electrons, and dxy + dx²−y² − (dxz + dyz)/2 − dz² is +0.04, with z along the axis of Vzz; Ir2's d orbitals hold 7.94 electrons, and dxy + dx²−y² − (dxz + dyz)/2 − dz² is −0.01, with z along the axis of Vzz. These counts move charge from anions to cations, so they compare only between sites with like neighbours, and to about 0.03 electron. A positive imbalance makes Vzz more positive, but uneven p orbitals, which aren't counted, often outweigh it.", "The isomer shift is against Ir metal, from the density at the nucleus by a straight line that is fitted to the measured shifts of 7 sites. So few sites make the known error itself unsure, and five of them are complex ions, which we calculated in salts of our own choice.", "The remaining notes are on the crystal's structure and ground state.", "Another structure of this formula, one from Alexandria in space group Immm, lies 6 meV per atom below the crystal.", "In its magnetic order, a distortion shifts atoms by up to 0.03 Å, which is averaged out in the structure that is given."]}, "run_times": {"this_property": ["r²SCAN single point with electric field gradients (24 atoms, 576 k-points, spin-polarised): 5.5 min on 16 vCPUs (Intel Xeon).", "r²SCAN single point with electric field gradients on a coarser k-mesh as a check (24 atoms, 320 k-points, spin-polarised): 2.8 min on 16 vCPUs (Intel Xeon).", "r²SCAN single point (24 atoms, 320 k-points, spin-polarised): 3.1 min on 16 vCPUs (Intel Xeon).", "Together these used 3.0 vCPU-hours."]}}